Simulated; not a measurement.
{"formula": "La2Co4GaGe3", "space_group": "P-4m2", "property": "magnetic ground state among collinear orders", "method": {"name": "r²SCAN", "program": "dft", "known_error": "On metals of V to Ni other than oxides and halides in our tests, it told rightly whether a magnet has a net moment or is an antiferromagnet in 82 of 96, made strong magnets' net moments 14% too large on average, and gave moments to 13 of 22 that have no magnetic order. Its competing phases and elements may have used any of our builds. Put on one zero, their energies agreed within 0.13 meV per atom in nine of ten, but about one magnetic run in fifty ended in another state."}, "notes": ["The moments are spins alone, and a site's is that within a sphere whose radius is about 0.4 of its atom's shortest bond.", "A label such as Co1 counts that element's sites, in the structure's order.", "r²SCAN puts the magnetic metals Cr, Fe and Co too low in energy beside many of their compounds, so one that has been made can seem unstable, most of all where that element is among its competing phases.", "Plain r²SCAN's moments in the antiferromagnetic metals that we tested were about right where the measured ones are large, but 1 to 2 μB too high where those are about 2 μB or less. Plain r²SCAN also gives moments, small or large, to many metals that have no magnetic order."], "caution": "Some of these results are doubtful; see the notes after them.", "structure": {"cell": {"a": 4.17, "c": 9.956}, "sites": [["La", "2g", 0, 0.5, 0.252], ["Co", "1a", 0, 0, 0], ["Co", "1b", 0.5, 0.5, 0], ["Co", "2g", 0, 0.5, 0.6278], ["Ga", "1c", 0.5, 0.5, 0.5], ["Ge", "1d", 0, 0, 0.5], ["Ge", "2g", 0, 0.5, 0.8737]], "relaxed_in": "r²SCAN", "starting_structure": "a guess, made by putting other elements into a known structure and scaling its cell"}, "values": {"magnetic_order": "antiferromagnetic", "kind_of_order_is_decided_in_this_method": true, "net_moment_μB_per_formula_unit": 0.0, "site_moments_μB": {"Co1": [1.5, -1.5], "Co2": [1.49, -1.49], "Co3": [1.09, -1.09]}, "list_of_orders": [{"order": "the ground state's order (spins opposed in half of the Co1–Co2 pairs at 2.93 Å, half of the Co3–Co3 pairs at 3.87 Å, all of the Co1–Co1 pairs at 4.15 Å and half of the Co1–Co3 pairs at 4.23 Å)", "energy_meV_per_magnetic_atom": -31}, {"order": "spins opposed in all of the Co1–Co2 pairs at 2.93 Å, none of the Co3–Co3 pairs at 3.87 Å, none of the Co1–Co1 pairs at 4.15 Å and all of the Co1–Co3 pairs at 4.23 Å (0.6 to 1.2 μB on Co)", "energy_meV_per_magnetic_atom": 0}, {"order": "spins opposed in all of the Co1–Co2 pairs at 2.93 Å, none of the Co3–Co3 pairs at 3.87 Å, none of the Co1–Co1 pairs at 4.15 Å and none of the Co1–Co3 pairs at 4.23 Å (0.5 to 1.2 μB on Co)", "energy_meV_per_magnetic_atom": 2.2}]}, "ground_state": {"method": "r²SCAN", "program": "dft", "energy_above_hull_meV_per_atom": 92}, "notes_on_the_results": {"notes": ["By their coarse meshes of k-points, the list's energies can be several meV off.", "Spins are opposed in half of the Co1–Co2 pairs at 2.95 Å and in half of the Co3–Co3 pairs at 3.89 Å.", "This is the lowest state found from 14 collinear starts. The list's distances and energies, per Co, are from rougher runs with fewer k-points, on the structure relaxed from parallel spins. With the two compared states relaxed and with the full k-points, this state lies 37 meV per Co below the state that parallel spins led to. Some spins of a parallel start turned over by themselves, so there is no relaxed parallel state to compare with. One of the rougher runs did end with its spins parallel on Co1 and Co2 with Co3 opposed (0.3 to 1.2 μB on Co), at +26 on the list's scale. The list leaves out further states, from +2.6 up.", "In its magnetic order, a distortion strains the crystal by up to 0.4% and shifts atoms by up to 0.05 Å, which is averaged out in the structure that is given."]}}